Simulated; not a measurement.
{"formula": "RbK3(TeO3)2", "space_group": "P-3", "property": "effective masses", "method": {"name": "r²SCAN without spin–orbit coupling or phonons, as the bare bands' conductivity masses, averaged over each edge's carriers at 300 K", "program": "The DFT code and BoltzTraP2 26.3.1", "known_error": "We have no test on bands as narrow as its holes', whose masses depend strongly on the functional, and whose real carriers often hop as small polarons, while in our tests the electrons' masses of 12 semiconductors were 8% off HSE06's."}, "notes": ["A carrier's mass is the harmonic mean over directions.", "The distance to the next band is the least at one k-point, among the states within 0.1 eV of the edge.", "Coordinates of k are in the reciprocal axes of the conventional cell.", "The remaining notes are on the crystal's structure and ground state.", "The gap in r²SCAN is typically 20 to 30% too narrow, by our tests."], "structure": {"cell": {"a": 6.36, "c": 7.241}, "sites": [["Rb", "1a", 0, 0, 0], ["K", "1b", 0, 0, 0.5], ["K", "2d", "1/3", "2/3", 0.3771], ["Te", "2d", "1/3", "2/3", 0.8433], ["O", "6g", 0.1048, 0.3838, 0.7256]], "relaxed_in": "r²SCAN", "starting_structure": "a calculated one, made by putting other elements into a structure from the Materials Project or the Crystallography Open Database and relaxing it with the learned potential PET-OMat"}, "values": {"electron_mass_mₑ": 1.2, "electron_masses_by_direction_mₑ": {"in the ab plane": 0.99, "along c": 1.9}, "electron_density_of_states_mass_mₑ": 1.8, "effective_density_of_conduction_states_at_300_K_per_cm3": 6.3e+19, "conduction_bottom_at": "near k = (0.67, −0.33, 0.19)", "distance_to_the_next_conduction_band_eV": 0.76, "hole_mass_mₑ": 4.2, "hole_masses_by_direction_mₑ": {"in the ab plane": 6.2, "along c": 2.5}, "hole_density_of_states_mass_mₑ": 3.8, "effective_density_of_valence_states_at_300_K_per_cm3": 1.8e+20, "valence_top_at": "A", "distance_to_the_next_valence_band_eV": 0.21}, "ground_state": {"method": "r²SCAN", "program": "dft", "energy_above_hull_meV_per_atom": 6, "magnetic_order": "none"}, "run_times": {"this_property": ["r²SCAN single point with band energies (12 atoms, 4×4×4 k-mesh, bands at 52 k-points): 12 s on 4 vCPUs (Intel Xeon).", "r²SCAN single point with band energies, 4 runs (12 atoms, 4×4×4 k-mesh): from 10 s (bands at 114 k-points) to 24 s (bands at 320 k-points) on 16 vCPUs (Intel Xeon), summing to 66 s.", "BoltzTraP2, band interpolation and Boltzmann transport (12 atoms, 5 bands, 409 irreducible k-points): 5 s on 4 vCPUs (Intel Xeon).", "Together these used 19 vCPU-minutes."]}}